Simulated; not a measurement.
{"formula": "SrCN2", "space_group": "Pnma", "property": "point defect", "of": {"defect": "Ba on Sr's site"}, "method": {"name": "HSE06 supercell at one k-point, with the atoms held where r²SCAN left them after a search in PBEsol, and corrected for its size", "program": "VASP 6.6.1, with our DFT code for the band gap and the permittivities, and pydefect 0.10.1 for the correction"}, "notes": ["Charges from +2 to −2 were calculated, in a supercell of 64 atoms whose images lie 9.6 Å apart. There, at one mean-value k-point, away from Γ, VASP relaxed 15 defect structures with PBEsol, and then, with r²SCAN, the best at each charge that the defect held. A relaxation stops, often at its first step in the second functional, once it is predicted to gain under 4 meV more in the first or 8 meV in the second, and that gain is counted. One that runs out of steps may have up to 50 meV left. The size correction (after Kumagai and Oba) uses a static permittivity of 6.3 to 8.7 by axis.", "An electron that might trap itself beside it wasn't sought.", "The remaining notes are on the crystal's structure and ground state.", "The gap in r²SCAN is typically 20 to 30% too narrow, by our tests."], "caution": "Some of these results are doubtful; see the notes after them.", "structure": {"cell": {"a": 12.448, "b": 3.966, "c": 5.401}, "sites": [["Sr", "4c", 0.1308, 0.25, 0.1131], ["C", "4c", 0.377, 0.25, 0.1143], ["N", "4c", 0.3274, 0.25, 0.9168], ["N", "4c", 0.4234, 0.25, 0.3151]], "relaxed_in": "r²SCAN", "starting_structure": "a calculated one from the Materials Project"}, "values": {"stable_charges": null, "transition_levels": null}, "ground_state": {"method": "r²SCAN", "program": "our DFT code", "energy_above_hull_meV_per_atom": 0, "magnetic_order": "none"}, "notes_on_the_results": {"notes": ["VASP then ran HSE06 on four of the defect's structures and on the perfect cell, with the atoms held. Those are the states that were stable in r²SCAN or might become so, and the hybrid hasn't tested any other charge. The valence-band top is the perfect cell's highest level, moved by r²SCAN's step from its k-point to the true top, and the gap of 4.8 eV is HSE06's by our DFT code.", "Its levels in HSE06 aren't settled, since the study in r²SCAN, with self-interaction taken out, traps a hole on it, and the hybrid binds it less than that study does, and by under 0.6 eV if at all, on a structure from that study.", "Counting from the valence-band top, the study from r²SCAN's energies, in the same gap, has (+1/0) at 0.46 eV; (0/−2) at 4.80 eV. That study's energy at a charge of +1 isn't plain r²SCAN's, whose self-interaction tends to spread a carrier. The trapped hole's energy is taken from its orbital, as calculated in the same structure without that carrier. Not all of that study's levels are settled.", "These further numbers aren't settled. A state at a charge of +1 isn't counted, since some of the charge is in a band. If it is counted, then by HSE06's own states, at +1, 0, −1 and −2, (+1/0) lies 0.27 eV inside the valence band, and the charge is 0 throughout the gap. The energy of so spread a hole depends on the cell. At its one k-point, the perfect crystal's highest filled level lies 0.13 eV below the valence-band top, and the hole gains up to 0.12 eV by exchange with itself."], "on_the_method": {"known_error": "This sort of defect wasn't checked systematically, but donors' levels deeper than 0.1 eV were 0.3 eV from measured ones on average, and anion vacancies' 0.5 eV."}}, "run_times": {"this_property": ["Our DFT code, r²SCAN single point (16 atoms, 40 k-points): 4 s on 4 vCPUs (Intel Xeon 6975P-C).", "Our DFT code, HSE06 single point with band energies (16 atoms, 30 k-points, bands at 4 k-points): 36 s on 16 vCPUs (AMD EPYC).", "Our DFT code, r²SCAN single point with band energies (16 atoms, 72 k-points, bands at 4 k-points): 8 s on 4 vCPUs (AMD EPYC 9R45).", "Our DFT code, r²SCAN DFPT Γ-point phonons, permittivity and Born charges with their ground state (16 atoms, 40 k-points, further k-points of its own for the field's response): 26 s on 16 vCPUs (AMD EPYC).", "pydefect, finite-size charge corrections, 23 runs: 2 to 7 s each on 4 vCPUs (AMD EPYC), summing to 75 s.", "Its runs, timed or not, include those on the perfect crystal, and the semilocal search for the defect's structures."]}}